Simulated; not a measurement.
{"step": "Ir(EtCp)(chd)* → Ir(EtCp)* + chd*", "covered_by": "CO*, 9 in the cell, or 5.6 a nm²", "abbreviations": {"EtCp": "ethylcyclopentadienyl, C7H9", "chd": "1,3-cyclohexadiene, C6H8"}, "face": "Ir(111)", "about": "Part of a network of reactions for the thermal atomic layer deposition of Ir on itself. The slab was cut from the crystal at rev-vdW-DF2's lattice (a = 3.859 Å), and is 11.1 Å thick, with its lowest 67% of atoms held. In rev-vdW-DF2's tests of this slab with Cl, CO and an adatom, a finer k-mesh than the energies' moved an energy of adsorption by up to 0.02 eV (1.0%), a wider cell (where the site was the same) by 0.05 eV (2.3%), and more held layers by 0.06 eV (2.9%), where the percentages are of those energies' mean size.", "method": "Plane-wave PAW DFT in our DFT code. rev-vdW-DF2 made the structures and vibrations, from starts that learned potentials proposed, and r²SCAN+rVV10, optB88-vdW and RPBE are single points on those structures. optB88-vdW is close kin to rev-vdW-DF2, so their agreement shows little. RPBE has no dispersion, so it binds large fragments too weakly, to the slab and to each other. A star marks what is adsorbed. Energies are electronic, with no zero-point energy unless they say so. PET-MAD ran with D3 dispersion. The slab is Ir150, with its lowest 100 atoms held, in a cell of 1.61 nm² by 32.5 Å, with a dipole correction. Its k-mesh is 2×2 shifted for structures and 3×3 shifted for energies, which are extrapolated from a Gaussian smearing of 0.2 eV. Each energy had a search for lower electronic states. rev-vdW-DF2's also tested for a magnet, and the other methods have spin only where it found one. In a bond or a structure the slab's atoms are marked (s) and the layer's (l), and z is from the slab's highest atom under the layer alone. Atoms count as bonded within 1.22 times the sum of their covalent radii plus 0.1 Å, and hollows of different stacking aren't told apart. Wavenumbers are with the slab held still, so by the reduced mass the stretch of a bond to one of its atoms is too low, by up to about half where that atom is much the lighter. The layer is held still too, so the stretch of a heavy atom's bond to one of its light atoms can be several times too low. The layer's copies are spectators, and whatever the equation names is added to them. Every structure has that same count, which stay whole on the slab but are arranged anew, and its energy is taken against the layer alone, as its own search arranged it, which needn't be the lowest way. What is added can squeeze the spectators into the rest of a small cell, which can cost more than on a wide face at this coverage. Only a metal atom that is added, bare or in a complex, may bond to spectators, and not if one of its ligands is their like. Any other bond to one counts as another species, and so as another step. Whether such a layer would form, or last at a process's temperature, isn't tested here. Each reactant and product is at its lowest found, in a cell of its own with the whole layer. But Ir(EtCp)(chd)* was sought by landing the free molecule, so a lower form may lie behind a barrier. A path may pass through such a form, and the values still count from the given one.", "the_layer_alone_in_rev-vdW-DF2": {"copies_by_their_bonds": {"C to 1 Ir": 9}}, "search": "The learned potential PET-MAD began 32 scans, tried tops in 112 further arrangements of the spectators, and refined the lowest. DFT tried 1 of its lowest paths, and a lower one may exist. Moves between sites, of the spectators too, are taken to be faster than the step.", "known_errors": ["Against 15 barriers of small molecules on Ru, Rh, Ir and NiAl, derived from measurements (three are those of functionals that match molecular beams, one of them RPBE), the mean absolute error was 0.41 eV (46% of the mean size) in rev-vdW-DF2, 0.50 (55%) in r²SCAN+rVV10, 0.35 (39%) in optB88-vdW and 0.16 (18%) in RPBE. On average rev-vdW-DF2 put the 7 from the gas 0.56 eV (77%) too low, the 5 splittings on the surface 0.29 eV (31%) too low and the 3 recombinations 0.28 eV (22%) too high. In rev-vdW-DF2, 29 differences between them of over 0.2 eV (0.87 on average) were 58% off, and 86% had the right sign. So rev-vdW-DF2 missed our pass mark (0.2 eV and 25%, with differences under 50% off and 85% right in sign). RPBE met it. Trends between faces are barely tested. No measured case had a halogen, a precursor or a large ligand, or was on Mo or a silicide.", "In all 26 whole reactions that were checked against tabulated enthalpies (of metal halides, carbonyls and RuO₄), all four methods put the way from the gaseous precursor to the film too far uphill, by a mean 1.6 to 1.9 eV a molecule (47% to 57% of the mean size). Their spread doesn't show this error, and how it's shared among the steps is unknown.", "That check is of clean faces. Among spectators only two values were checked, water's binding among O on Ru and CO's barrier to burning among O on Rh (with 0.44 of a layer, against the measured 0.5), and the mean absolute error was 0.18 eV (20% of the mean size) in rev-vdW-DF2, 0.33 (37%) in r²SCAN+rVV10, 0.18 (21%) in optB88-vdW and 0.27 (30%) in RPBE. These are too few for a pass.", "A lower arrangement may exist. A fragment that is no step's reactant has seldom had such a start.", "Of 161 random states and tops on covered faces, a search twice as long from another seed found one lower by over 0.1 eV for 29 (18%), by 1.12 eV at most, and only a higher one for 25. It found one for 1 of the 2 that had none.", "In 14 random cases with no spin in the narrower cells, VASP's r²SCAN+rVV10 gave the saddles' heights over their two ends within 0.008 eV of this program's on average (1.0% of their mean size), and 0.04 eV at worst."], "outcome": "The top is a saddle that was converged on DFT's forces, with a negative curvature along its mode. DFT relaxations from its two sides gave the structures before and after it. Those could stop at 0.05 eV/Å, so either may be a shelf and no true minimum. It's the highest point of a path of several stages, not all of which DFT followed. The reactants are still whole on both sides of this saddle, so it only changes how they're bound. ", "top_above_the_reactants_eV": {"covered": {"rev-vdW-DF2": 1.34, "r²SCAN+rVV10": 1.39, "optB88-vdW": 1.35, "RPBE": 2.05, "range": "0.71 eV, 46% of their mean size (0.05 eV without RPBE)"}}, "top_above_the_free_molecule_eV": {"covered": {"rev-vdW-DF2": 0.13, "r²SCAN+rVV10": -0.15, "optB88-vdW": -0.07, "RPBE": 2.92, "range": "3.07 eV, 376% of their mean size (0.28 eV without RPBE)", "signs": "differ"}}, "rates": {"about": "By transition-state theory, at kT/h over the highest in free energy of the top and the two sides, with no tunnelling, diffusion or count of equivalent paths. Where two fragments meet, a constant is per site, and is to be multiplied by both coverages. The adsorbate's atoms vibrate harmonically on a rigid slab, with imaginary modes and those under 50 cm⁻¹ raised to that, which understates the entropy of what is loosely bound. They leave out the layer's own vibrations and the entropy of its arrangements. The products apart have no energy here, so no rise to them is counted.", "°C": [200, 300, 400], "forward": {"rev-vdW-DF2_zero_point_change_to_the_top_eV": -0.02, "rev-vdW-DF2_prefactor_over_the_top_at_300_°C_per_s": "4.3e+12", "log10_rate_constant_per_s": {"rev-vdW-DF2": [-1.5, 1.0, 2.8], "r²SCAN+rVV10": [-2.0, 0.6, 2.4], "optB88-vdW": [-1.6, 0.9, 2.7], "RPBE": [-9.1, -5.3, -2.6], "range": [7.6, 6.3, 5.4], "range_without_RPBE": [0.5, 0.4, 0.4]}}, "from_the_gas": {"about": "Of an ideal gas that is trapped at every collision, and then either leaves or takes this step, on 15 sites a nm². It assumes a free way to where the path begins, which may be a ready hole in the layer, so the real chance may be orders of magnitude lower.", "collisions_per_site_and_s_at_10_Pa": [4200.0, 3800.0, 3500.0], "log10_chance_per_collision_if_the_way_in_is_free": {"rev-vdW-DF2": [-7.1, -6.7, -6.4], "r²SCAN+rVV10": [-4.1, -4.2, -4.3], "optB88-vdW": [-4.9, -4.9, -4.8], "RPBE": [-36.9, -31.3, -27.3], "range": [32.8, 27.1, 23.0], "range_without_RPBE": [3.0, 2.5, 2.1]}}}, "in_rev-vdW-DF2": {"apart": {"Ir(EtCp)(chd)*": "C to 1 Ir"}, "along_the_path": {"before": {"eV_against_the_top_on_the_structures_mesh": -0.54, "parting_Ir1–C20_Å": 2.1, "bonded": "no bond to the slab"}, "top": {"eV_against_the_top_on_the_structures_mesh": 0.0, "parting_Ir1–C20_Å": 2.12, "bonded": "Ir to 1 Ir"}, "after": {"eV_against_the_top_on_the_structures_mesh": -1.3, "parting_Ir1–C20_Å": 2.3, "bonded": "Ir to 3 Ir"}}, "at_the_top": {"bonds_to_the_slab_Å": {"Ir1–Ir(s)": [2.9]}, "own_bonds_Å": {"C2–C6": 1.52, "Ir1–C9": 2.2, "C6–C9": 1.49, "Ir1–C10": 2.19, "C9–C10": 1.45, "Ir1–C12": 2.24, "C10–C12": 1.43, "Ir1–C14": 2.23, "C12–C14": 1.44, "Ir1–C16": 2.24, "C9–C16": 1.45, "C14–C16": 1.43, "Ir1–C18": 2.41, "Ir1–C20": 2.12, "C18–C20": 1.46, "Ir1–C22": 2.23, "C20–C22": 1.41, "C22–C24": 1.52, "C24–C27": 1.54, "C18–C30": 1.37, "C27–C30": 1.49}, "bader_charge_e": 0.87, "bader_charges_e": {"Ir1": 0.47, "C2": 0.03, "C6": 0.07, "C9": -0.05, "C10": -0.09, "C12": -0.09, "C14": -0.06, "C16": -0.07, "C18": -0.07, "C20": -0.13, "C22": -0.07, "C24": 0.05, "C27": 0.04, "C30": -0.01}, "work_function_eV": {"the_layer_alone": 6.1, "with_it": 4.26}, "wavenumbers_cm-1": "109i 27 41 50 57 72 77 86 100 106 149 171 191 217 230 245 296 304 334 363 374 426 527 534 544 548 581 614 697 759 783 787 803 810 823 839 854 870 886 893 908 937 953 974 982 994 1003 1026 1035 1048 1050 1065 1129 1145 1168 1184 1218 1226 1252 1290 1293 1302 1331 1338 1352 1367 1386 1390 1404 1408 1436 1443 1452 1454 1459 1539 2871 2911 2916 2918 2929 2950 2976 2977 2982 3021 3040 3043 3062 3081 3139 3151 3159", "to_the_nearest_spectators_Å": ["H8–O(l) 2.45", "H13–C(l) 2.56", "H23–O(l) 2.60"]}}, "notes": ["The clean face's top is no saddle.", "In RPBE the reactant lies above the free molecule at this structure, so barriers and rates from that state mean little there."], "doubts": ["The barrier to getting through the layer from the gas has no estimate here, and may be what limits this step."], "run_times": ["a search for a fragment's layers with the learned potential PET-MAD (212 atoms): 5,103 s on 16 vCPUs (AMD EPYC).", "anneals by molecular dynamics, and relaxations with a learned potential, and not DFT (168 atoms): 141 s on one shared H100.", "relaxations with a learned potential, and not DFT (168 atoms): 1 s on one shared H100.", "rev-vdW-DF2 relaxation of a slab in our DFT code, 4 runs (168 atoms): 200 to 463 s each on 16 vCPUs (AMD EPYC, Intel Xeon).", "a run of our DFT code that needed more memory, 3 runs (168 to 199 atoms): 357 to 475 s each on 16 vCPUs (Intel Xeon).", "rev-vdW-DF2 single point on a slab in our DFT code, with a search for lower electronic states, 3 runs (168 to 199 atoms): 722 to 1,022 s each on 32 vCPUs (AMD EPYC, Intel Xeon).", "a search for a fragment's poses with the learned potential PET-MAD (181 atoms): 1,815 s on 16 vCPUs (AMD EPYC).", "a search for a step's saddles with the learned potential PET-MAD, 2 runs (181 to 199 atoms): 5,609 to 6,445 s each on 16 vCPUs (AMD EPYC, Intel Xeon).", "a search for a fragment's poses among spectators with the learned potential PET-MAD (199 atoms): 945 s on 16 vCPUs (AMD EPYC).", "rev-vdW-DF2 search for a saddle and its ends in our DFT code, with the learned potential PET-MAD choosing the steps (199 atoms): 29,369 s on 16 vCPUs (Intel Xeon).", "r²SCAN+rVV10 single point on a slab in our DFT code, with a search for lower electronic states, 2 runs (168 to 199 atoms): 895 to 1,075 s each on 16 vCPUs (AMD EPYC, Intel Xeon).", "optB88-vdW single point on a slab in our DFT code, with a search for lower electronic states, 2 runs (168 to 199 atoms): 353 to 448 s each on 16 vCPUs (Intel Xeon).", "RPBE single point on a slab in our DFT code, with a search for lower electronic states, 2 runs (168 to 199 atoms): 244 to 281 s each on 16 vCPUs (AMD EPYC, Intel Xeon).", "rev-vdW-DF2 single point on a slab in our DFT code, with a search for lower electronic states (168 atoms): 229 s on 16 vCPUs (Intel Xeon).", "rev-vdW-DF2 force constants of an adsorbate by finite differences in our DFT code, 6 runs (199 atoms): 2,362 to 4,158 s each on 16 vCPUs (AMD EPYC, Intel Xeon)."]}